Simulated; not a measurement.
{"series": "Zn through openings in monolayer GaS", "what_changes": "the opening", "about": "These values are gathered from the members' own records, and the series may have further members that aren't given here. A pair of members is compared in the methods that have both. The methods disagree on it if two put it in opposite orders, each by more than any stated margin, and it's otherwise too close to tell if one is within that margin. Signs are counted likewise. A percentage is null where the mean size is within the margin. Agreement between methods doesn't show that they're right.", "quantities": [{"quantity": "the barrier for one neutral atom to pass through, from where it lands on the upper face (0 where it falls into the opening; a low one can hide a deep trap, as it leaves out the energy to get away), in eV", "methods_and_checks": ["Plane-wave PAW DFT in our DFT code, on a neutral, free-standing sheet. r²SCAN+rVV10 (in TaS₂ and NbS₂, rev-vdW-DF2) relaxed the minima and paths, which the learned potential PET-MAD-S 1.6 proposed, and the other functionals are single points at its structures. The barriers are unchecked, as we found no measured one for a metal's passage through a known opening. Against related measurements, mostly on supported sheets or bulk crystals, r²SCAN+rVV10 missed two of our marks. Taking a top under the free atom's energy plus 0.3 eV as passable, it gave 4 of 5 reported outcomes (3 of them inferred with DFT's help), but not the only one that was blocked, Au at bilayer silica. For K on graphene it gave a binding 46% (0.46 eV) stronger, and a height just over 7% lower, than those on graphite, against marks of 25% and 7%. It met our marks on 6 bond lengths in graphene's holes (1.2% off on average; 4 are EXAFS fits of N-doped carbon powders) and on adatoms' sites and magnetism (5 of 6 right, but not Co's site). The search can miss a lower path or minimum. A second one, with other random starts and twice the effort, moved 5 of 58 random cases' barriers by over 0.1 eV: one down by 0.4 eV (53%), and four up by 8 to 14%. Another learned potential led DFT to a barrier over 0.1 eV lower in 2 of 27 (by 4 to 5%), and to such a deeper minimum in 1 of 28 (by 7% of its binding). Cells about twice as large moved 10 barriers by 0.05 eV on average (1.5% of their mean, but 45% of the smallest), and their binding energies by up to 7%, though the cases that depend most on the k-mesh weren't among them. In 4 cases VASP, on the same structures, differed by up to 0.02 eV in the barrier (at most 8%) and up to 0.13 eV in the binding energy (29% of that one)."], "members": [{"member": "no defect", "r²SCAN+rVV10": 1.8, "HSE06+rVV10": 1.93, "rev-vdW-DF2": 2.27, "RPBE": 2.56}, {"member": "one S vacancy in the upper face", "note": "A trap lies on the path, out of which the atom has to climb about 2.0 eV in r²SCAN+rVV10, more than the barrier from above. The finer k-mesh moved r²SCAN+rVV10's binding energy from 0.27 to 0.47 eV, so it probably depends on the cell's size too.", "r²SCAN+rVV10": 1.42, "HSE06+rVV10": 1.56, "rev-vdW-DF2": 1.42, "RPBE": 1.61}], "agreement": {"margin": 0.1, "all methods": {"on_each_member's_sign": {"agree": 2, "disagree": 0}, "on_each_pair's_order": {"agree": 1, "disagree": 0}}, "HSE06+rVV10 against r²SCAN+rVV10": {"on_each_member's_sign": {"agree": 2, "disagree": 0}, "on_each_pair's_order": {"agree": 1, "disagree": 0}, "mean_difference": 0.135, "mean_absolute_difference_as_percent_of_the_mean_size": 8.4, "mean_absolute_difference_in_changes_between_members_as_percent_of_their_mean_size": 2.6}, "rev-vdW-DF2 against r²SCAN+rVV10": {"on_each_member's_sign": {"agree": 2, "disagree": 0}, "on_each_pair's_order": {"agree": 1, "disagree": 0}, "mean_difference": 0.235, "mean_absolute_difference_as_percent_of_the_mean_size": 14.6, "mean_absolute_difference_in_changes_between_members_as_percent_of_their_mean_size": 123.7}, "RPBE against r²SCAN+rVV10": {"on_each_member's_sign": {"agree": 2, "disagree": 0}, "on_each_pair's_order": {"agree": 1, "disagree": 0}, "mean_difference": 0.475, "mean_absolute_difference_as_percent_of_the_mean_size": 29.5, "mean_absolute_difference_in_changes_between_members_as_percent_of_their_mean_size": 150.0}}}, {"quantity": "the atom's binding energy in the deepest minimum that was found at the opening with the sheet's atoms in their places, from the free atom (positive where it binds), in eV", "methods_and_checks": ["Plane-wave PAW DFT in our DFT code, on a neutral, free-standing sheet. r²SCAN+rVV10 (in TaS₂ and NbS₂, rev-vdW-DF2) relaxed the minima and paths, which the learned potential PET-MAD-S 1.6 proposed, and the other functionals are single points at its structures. The barriers are unchecked, as we found no measured one for a metal's passage through a known opening. Against related measurements, mostly on supported sheets or bulk crystals, r²SCAN+rVV10 missed two of our marks. Taking a top under the free atom's energy plus 0.3 eV as passable, it gave 4 of 5 reported outcomes (3 of them inferred with DFT's help), but not the only one that was blocked, Au at bilayer silica. For K on graphene it gave a binding 46% (0.46 eV) stronger, and a height just over 7% lower, than those on graphite, against marks of 25% and 7%. It met our marks on 6 bond lengths in graphene's holes (1.2% off on average; 4 are EXAFS fits of N-doped carbon powders) and on adatoms' sites and magnetism (5 of 6 right, but not Co's site). The search can miss a lower path or minimum. A second one, with other random starts and twice the effort, moved 5 of 58 random cases' barriers by over 0.1 eV: one down by 0.4 eV (53%), and four up by 8 to 14%. Another learned potential led DFT to a barrier over 0.1 eV lower in 2 of 27 (by 4 to 5%), and to such a deeper minimum in 1 of 28 (by 7% of its binding). Cells about twice as large moved 10 barriers by 0.05 eV on average (1.5% of their mean, but 45% of the smallest), and their binding energies by up to 7%, though the cases that depend most on the k-mesh weren't among them. In 4 cases VASP, on the same structures, differed by up to 0.02 eV in the barrier (at most 8%) and up to 0.13 eV in the binding energy (29% of that one)."], "members": [{"member": "no defect", "r²SCAN+rVV10": 0.12, "HSE06+rVV10": 0.14, "rev-vdW-DF2": 0.11, "RPBE": -0.09}, {"member": "one S vacancy in the upper face", "note": "In r²SCAN+rVV10 a minimum with an atom of the sheet out of its place lies 0.43 eV deeper. The finer k-mesh moved r²SCAN+rVV10's binding energy from 0.27 to 0.47 eV, so it probably depends on the cell's size too.", "r²SCAN+rVV10": 0.47, "HSE06+rVV10": 0.21, "rev-vdW-DF2": -0.34, "RPBE": -0.9}], "agreement": {"margin": 0.1, "all methods": {"on_each_member's_sign": {"agree": 0, "disagree": 1, "too_close_to_tell": 1}, "on_each_pair's_order": {"agree": 0, "disagree": 1}}, "HSE06+rVV10 against r²SCAN+rVV10": {"on_each_member's_sign": {"agree": 2, "disagree": 0}, "on_each_pair's_order": {"agree": 0, "disagree": 0, "too_close_to_tell": 1}, "mean_difference": -0.12, "mean_absolute_difference_as_percent_of_the_mean_size": 47.5, "mean_absolute_difference_in_changes_between_members_as_percent_of_their_mean_size": 80.0}, "rev-vdW-DF2 against r²SCAN+rVV10": {"on_each_member's_sign": {"agree": 1, "disagree": 1}, "on_each_pair's_order": {"agree": 0, "disagree": 1}, "mean_difference": -0.41, "mean_absolute_difference_as_percent_of_the_mean_size": 139.0, "mean_absolute_difference_in_changes_between_members_as_percent_of_their_mean_size": 228.6}, "RPBE against r²SCAN+rVV10": {"on_each_member's_sign": {"agree": 0, "disagree": 1, "too_close_to_tell": 1}, "on_each_pair's_order": {"agree": 0, "disagree": 1}, "mean_difference": -0.79, "mean_absolute_difference_as_percent_of_the_mean_size": 267.8, "mean_absolute_difference_in_changes_between_members_as_percent_of_their_mean_size": 331.4}}}]}